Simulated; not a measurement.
{"formula": "Ag2CdPdCl6", "space_group": "P1", "property": "effective masses", "method": {"name": "r²SCAN+rVV10 without spin–orbit coupling or phonons, as the bare bands' conductivity masses, averaged over each edge's carriers at 300 K", "program": "The DFT code and BoltzTraP2 26.3.1"}, "notes": ["A carrier's mass is the harmonic mean over directions.", "The distance to the next band is the least at one k-point, among the states within 0.1 eV of the edge.", "Coordinates of k are in the reciprocal axes of the conventional cell.", "The remaining notes are on the crystal's structure and ground state.", "r²SCAN+rVV10 puts Cu's and Ag's filled d levels too high, so such a compound's gap is typically 1 to 2 eV too narrow, and can close."], "caution": "Some of these results are doubtful; see the notes after them.", "values": {"electron_mass_mₑ": 1.6, "electron_masses_by_direction_mₑ": {"at 7° from [11−1]": 0.88, "at 19° from [1−10]": 1.5, "at 26° from [111]": 15}, "electron_density_of_states_mass_mₑ": 2.5, "effective_density_of_conduction_states_at_300_K_per_cm3": 1e+20, "conduction_bottom_at": "zone-boundary point k = (0, 0.5, −0.5)", "distance_to_the_next_conduction_band_eV": 2.57, "hole_mass_mₑ": 3.9, "hole_masses_by_direction_mₑ": {"at 16° from [1−10]": 1.9, "at 14° from the normal to the ab plane": 8.1, "at 11° from [110]": 10}, "hole_density_of_states_mass_mₑ": 5.4, "effective_density_of_valence_states_at_300_K_per_cm3": 3.2e+20, "valence_top_at": "Γ", "distance_to_the_next_valence_band_eV": 0.14}, "structure": {"cell": {"a": 6.231, "b": 6.684, "c": 6.944, "alpha": 114.81, "beta": 114.57, "gamma": 90.79}, "sites": [["Ag", "1a", 0, 0, 0], ["Ag", "1a", 0.479, 0.4878, 0.9915], ["Cd", "1a", 0.692, 0.0928, 0.4269], ["Pd", "1a", 0.1846, 0.5873, 0.4175], ["Cl", "1a", 0.1109, 0.347, 0.5565], ["Cl", "1a", 0.2635, 0.816, 0.2679], ["Cl", "1a", 0.4073, 0.3509, 0.2621], ["Cl", "1a", 0.6021, 0.8729, -0.003], ["Cl", "1a", 0.7793, 0.296, 0.8527], ["Cl", "1a", 0.9539, 0.8127, 0.564]], "relaxed_in": "r²SCAN+rVV10", "starting_structure": "a calculated one from the Alexandria database"}, "ground_state": {"method": "r²SCAN+rVV10", "program": "dft", "energy_above_hull_meV_per_atom": 55, "magnetic_order": "none"}, "notes_on_the_results": {"notes": ["The gap of these bands, 1.14 eV, is well under HSE06's with spin–orbit coupling, 2.27, so their edges may be other states than the real ones, or have other shapes."], "on_the_method": {"known_error": "We have no test on bands as narrow as its holes', whose masses depend strongly on the functional, and whose real carriers often hop as small polarons."}}, "run_times": {"this_property": ["r²SCAN+rVV10 single point with band energies, 5 runs (10 atoms, 48 k-points): from 12 s (bands at 266 k-points) to 29 s (bands at 309 k-points) on 16 vCPUs (Intel Xeon), summing to 93 s.", "BoltzTraP2, band interpolation and Boltzmann transport (10 atoms, 5 bands, 663 irreducible k-points): 10 s on 4 vCPUs (AMD EPYC).", "Together these used 25 vCPU-minutes."]}}